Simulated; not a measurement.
{"formula": "Ba2BiInSe5", "space_group": "Cmc2_1", "property": "phonon spectrum", "method": {"name": "harmonic phonons by finite displacements in r²SCAN+rVV10", "program": "The DFT code for the forces and phonopy 4.13 for the dynamical matrices, with our own scripts for the force constants, their interpolation and the sums", "known_error": "In our tests of r²SCAN on insulators without moments, the highest optical frequency at Γ, without any longitudinal shift, was typically 1.3% from the measured one (91 crystals) and the entropy at 298 K 1.2% (62), with nine in ten within about 6 and 4%, but one soft polar mode was 30% too low. Those tests had phonopy's usual interpolation, and not this one, which hasn't been tested against measurement. It's least sure for the softest sound waves, which it can make too stiff or too soft, and so for the displacements, above all in layers, chains or molecules."}, "notes": ["The force constants are from frozen waves at 6 distinct wavevectors, on a superlattice that is at least 8 Å across.", "The LO–TO splitting is from Born charges and ε∞ found by perturbation theory with r²SCAN.", "The optical frequencies at Γ are without the shift of the longitudinal modes.", "On a superlattice under 10 Å across the displacements may be off by 5% or more, since it has few of the long waves on which they rest.", "The sums over the modes are given whether or not the crystal survives to each temperature, and leave out anharmonicity and thermal expansion.", "An instability between the calculated wavevectors could be missed, as could a weak one to a uniform strain.", "The Debye temperature is that of a Debye spectrum with the same mean frequency, and can lie far from the usual one, which rests on the sound waves.", "Wavevectors q are in the reciprocal axes of the conventional cell. After ≡ comes the shortest equivalent one.", "The vibrations are calculated without spin–orbit coupling, which can shift them with such heavy atoms."], "caution": "The crystal's structure or ground state is in some doubt; see the notes after the results.", "structure": {"cell": {"a": 4.325, "b": 19.093, "c": 13.23}, "sites": [["Ba", "4a", 0, 0.1134, 0], ["Ba", "4a", 0, 0.129, 0.3735], ["Bi", "4a", 0, 0.2163, 0.6632], ["In", "4a", 0, 0.442, 0.2438], ["Se", "4a", 0, 0.045, 0.6322], ["Se", "4a", 0, 0.2847, 0.0177], ["Se", "4a", 0, 0.3125, 0.32], ["Se", "4a", 0, 0.3585, 0.6843], ["Se", "4a", 0, 0.4957, 0.914]], "relaxed_in": "r²SCAN+rVV10", "starting_structure": "a measured one from the Crystallography Open Database"}, "values": {"has_imaginary_modes": false, "highest_frequency_cm-1": 238, "optical_frequencies_at_gamma_cm-1": [31, 36, 42, 42, 48, 54, 55, 56, 56, 58, 60, 61, 65, 68, 71, 71, 72, 78, 78, 84, 87, 92, 95, 105, 105, 107, 114, 115, 116, 117, 121, 123, 125, 132, 137, 138, 138, 146, 149, 153, 160, 166, 169, 173, 175, 185, 185, 190, 190, 224, 237], "highest_longitudinal_frequency_at_gamma_cm-1": 238, "frequencies_at_zone_boundary_cm-1": {"q = (0, 0, 1/2)": [21, 21, 27, 27, 36, 36, 47, 47, 50, 50, 56, 56, 57, 57, 63, 63, 69, 69, 74, 74, 80, 80, 82, 82, 99, 99, 103, 103, 109, 109, 115, 115, 120, 120, 127, 127, 138, 138, 140, 140, 149, 149, 160, 160, 168, 168, 174, 174, 186, 186, 190, 190, 235, 235], "q = (1, 0, 0) ≡ (0, 1, 0)": [24, 30, 32, 33, 35, 37, 40, 41, 51, 53, 56, 56, 57, 60, 62, 64, 67, 71, 76, 76, 78, 79, 83, 83, 91, 102, 103, 104, 105, 114, 118, 119, 119, 122, 123, 127, 135, 136, 138, 140, 150, 153, 155, 158, 168, 169, 179, 181, 190, 190, 191, 199, 224, 238], "q = (1, 0, 1/2) ≡ (0, 1, 1/2)": [28, 28, 35, 35, 35, 35, 44, 44, 52, 52, 56, 56, 58, 58, 66, 66, 68, 68, 71, 71, 79, 79, 82, 82, 98, 98, 103, 103, 109, 109, 115, 115, 121, 121, 129, 129, 137, 137, 137, 137, 151, 151, 155, 155, 168, 168, 181, 181, 190, 190, 192, 192, 233, 233], "q = (1/2, 1/2, 0)": [50, 51, 51, 52, 55, 56, 57, 58, 60, 61, 61, 62, 67, 69, 72, 74, 80, 81, 82, 82, 87, 88, 90, 97, 99, 99, 101, 107, 114, 114, 117, 117, 124, 128, 130, 131, 133, 135, 136, 137, 142, 144, 144, 145, 169, 170, 173, 173, 183, 187, 188, 188, 220, 225], "q = (1/2, 1/2, 1/2)": [51, 51, 52, 52, 54, 54, 57, 57, 59, 59, 65, 65, 67, 67, 72, 72, 79, 79, 80, 80, 88, 88, 94, 94, 100, 100, 108, 108, 112, 112, 115, 115, 127, 127, 131, 131, 134, 134, 136, 136, 143, 143, 145, 145, 169, 169, 173, 173, 185, 185, 188, 188, 223, 223]}, "dispersion_cm-1": {"(ζ, 0, 0)": {"ζ = 0": [0, 0, 0, 31, 36, 42, 42, 54, 54, 55, 56, 56, 58, 60, 61, 65, 68, 71, 71, 78, 78, 85, 87, 92, 95, 98, 105, 105, 107, 114, 115, 116, 117, 121, 125, 132, 133, 137, 137, 146, 149, 153, 160, 160, 166, 169, 173, 175, 185, 185, 190, 208, 224, 237], "ζ = 1/2*": [50, 50, 51, 52, 54, 55, 58, 59, 60, 61, 63, 64, 65, 69, 70, 74, 80, 81, 83, 83, 88, 88, 90, 96, 98, 100, 102, 107, 113, 114, 117, 118, 124, 128, 130, 132, 133, 135, 136, 137, 141, 144, 144, 146, 169, 170, 173, 173, 183, 188, 188, 188, 220, 225], "ζ = 1": [24, 30, 32, 33, 35, 37, 40, 41, 51, 53, 56, 56, 57, 60, 62, 64, 67, 71, 76, 76, 78, 79, 83, 83, 91, 102, 103, 104, 105, 114, 118, 119, 119, 122, 123, 127, 135, 136, 138, 140, 150, 153, 155, 158, 168, 169, 179, 181, 190, 190, 191, 199, 224, 238]}, "(0, ζ, 0)": {"ζ = 0": [0, 0, 0, 31, 36, 42, 42, 48, 54, 55, 56, 57, 58, 60, 61, 65, 68, 71, 72, 73, 78, 82, 85, 87, 92, 98, 105, 105, 109, 114, 116, 116, 117, 123, 125, 125, 132, 137, 138, 146, 149, 153, 155, 161, 168, 169, 173, 180, 185, 190, 190, 202, 224, 238], "ζ = 1/2*": [15, 17, 25, 33, 37, 37, 42, 45, 51, 54, 56, 56, 58, 60, 63, 66, 68, 70, 73, 75, 78, 78, 84, 88, 91, 100, 104, 105, 106, 114, 116, 118, 118, 123, 123, 127, 133, 136, 138, 142, 150, 153, 156, 157, 168, 169, 177, 181, 187, 190, 190, 201, 224, 238], "ζ = 1": [24, 30, 32, 33, 35, 37, 40, 41, 51, 53, 56, 56, 57, 60, 62, 64, 67, 71, 76, 76, 78, 79, 83, 83, 91, 102, 103, 104, 105, 114, 118, 119, 119, 122, 123, 127, 135, 136, 138, 140, 150, 153, 155, 158, 168, 169, 179, 181, 190, 190, 191, 199, 224, 238]}, "(0, 0, ζ)": {"ζ = 0": [0, 0, 0, 32, 36, 42, 42, 48, 54, 55, 56, 56, 58, 60, 61, 67, 71, 71, 71, 72, 78, 78, 85, 89, 93, 95, 105, 105, 107, 114, 115, 116, 117, 121, 123, 129, 137, 137, 138, 143, 149, 149, 160, 161, 166, 171, 173, 175, 185, 187, 190, 190, 233, 237], "ζ = 1/4*": [11, 15, 19, 30, 34, 43, 44, 49, 51, 52, 56, 57, 57, 59, 64, 64, 67, 71, 73, 73, 78, 80, 83, 85, 96, 96, 104, 106, 106, 112, 114, 116, 118, 122, 124, 129, 137, 138, 138, 142, 149, 149, 160, 161, 167, 170, 174, 175, 186, 187, 190, 190, 234, 237], "ζ = 1/2": [21, 21, 27, 27, 36, 36, 47, 47, 50, 50, 56, 56, 57, 57, 63, 63, 69, 69, 74, 74, 80, 80, 82, 82, 99, 99, 103, 103, 109, 109, 115, 115, 120, 120, 127, 127, 138, 138, 140, 140, 149, 149, 160, 160, 168, 168, 174, 174, 186, 186, 190, 190, 235, 235]}}, "density_of_states": {"bin_width_cm-1": 20, "percent_of_modes": [0, 4, 15, 15, 13, 12, 14, 8, 8, 6, 1, 4]}, "mean_frequency_cm-1": 110, "mean_frequency_by_element_cm-1": {"Ba": 84, "Bi": 78, "In": 122, "Se": 124}, "debye_temperature_of_the_mean_frequency_K": 211, "widest_gap_cm-1": 12, "branch_groups": [{"branches": 52, "range_cm-1": [0, 208], "kinetic_energy_percent": {"Se": 56, "Ba": 23, "Bi": 12}}, {"branches": 2, "range_cm-1": [220, 238], "kinetic_energy_percent": {"Se": 55, "In": 44}}], "zero_point_energy_meV_per_atom": 20.4, "vibrational_free_energy_meV_per_atom": {"50 K": 19, "100 K": 12, "200 K": -17, "298 K": -57, "600 K": -224, "1000 K": -506}, "vibrational_entropy_J_per_K_mol_atoms": {"50 K": 7.7, "100 K": 19.2, "200 K": 34.5, "298 K": 44.0, "600 K": 61.2, "1000 K": 73.9}, "isochoric_heat_capacity_J_per_K_mol_atoms": {"50 K": 12.5, "100 K": 20.0, "200 K": 23.5, "298 K": 24.3, "600 K": 24.8, "1000 K": 24.9}, "isochoric_specific_heat_at_298_K_J_per_g_K": 0.22, "mean_on_site_force_constant_N_per_m": {"Ba": 64, "Bi": 97, "In": 133, "Se": 82}, "rms_displacement_along_one_axis_at_298_K_Å": {"Ba": 0.111, "Bi": 0.109, "In": 0.112, "Se": 0.11}, "rms_displacement_along_one_axis_at_0_K_Å": {"Ba": 0.041, "Bi": 0.037, "In": 0.042, "Se": 0.046}, "rms_displacement_by_axis_at_298_K_Å": {"Ba": {"a": 0.096, "b": 0.118, "c": 0.118}, "Bi": {"a": 0.104, "b": 0.109, "c": 0.113}, "In": {"a": 0.102, "b": 0.12, "c": 0.113}, "Se": {"a": 0.104, "b": 0.114, "c": 0.111}}}, "ground_state": {"method": "r²SCAN+rVV10", "program": "dft", "energy_above_hull_meV_per_atom": 0, "magnetic_order": "none"}, "notes_on_the_results": {"notes": ["For the interpolation, each force constant, apart from the dipoles' part, which is summed by Ewald's method, is shared among its pair's periodic images, with weights that fall as the seventh power of their distance, and the shares are then adjusted to meet Born and Huang's conditions of rotational invariance and zero stress. That leaves the modes at the superlattice's own wavevectors as they were calculated.", "The zone's boundary is listed only where a wave doubles the cell. The softest mode there has 38% of its kinetic energy on Se, 27% on Ba, 23% on Bi and 12% on In, and moves the atoms mostly along b.", "The dispersion's lines are in the reciprocal axes of the conventional cell, and run from Γ up to the wave that doubles the primitive cell. A point with * is interpolated, which is least sure for the lowest branches, and can make a real mode imaginary, or an imaginary one real. At ζ = 0 the longitudinal modes have their shift for that direction. On a superlattice under 10 Å across, a low mode with * can be off by half or more, as one was in our test of HfVGe.", "The remaining notes are on the crystal's structure and ground state.", "Spin–orbit coupling narrows the gap in r²SCAN+rVV10 little, if at all. In our tests on such compounds of Pb, Bi or Po, that gap was typically 20 to 30% narrower than HSE06's, which may itself be too wide."]}, "run_times": {"this_property": ["r²SCAN+rVV10 single point, 145 runs: from 19 s (18 atoms, 64 k-points) to 71 s (36 atoms, 32 k-points) on 16 vCPUs (AMD EPYC), summing to 1.9 h.", "r²SCAN DFPT permittivity and Born charges with their ground state (18 atoms, 40 k-points, further k-points of its own for the field's response): 96 s on 16 vCPUs (AMD EPYC).", "phonopy, phonon spectrum and thermal properties from given force constants (18 atoms): 3 s on 4 vCPUs (AMD EPYC).", "phonopy, phonon spectrum and thermal properties from given force constants (18 atoms): 17 s on 1 vCPU (Intel Xeon).", "phonopy, phonon density of states from given force constants (18 atoms): 4 s on 1 vCPU (Intel Xeon).", "phonopy, phonon dispersion from given force constants (18 atoms): 1 s on 1 vCPU (Intel Xeon).", "Together these used 31 vCPU-hours."]}}